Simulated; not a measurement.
{"formula": "Ti8CN2", "space_group": "C2/m", "property": "plasma frequency and Fermi velocity", "method": {"name": "r²SCAN", "program": "The DFT code and BoltzTraP2 26.3.1", "known_error": "In our tests on 28 metals, its plasma frequencies missed the measured ones by 13% in the median and were mostly too high, most of all in the magnets Fe and FeSn, at 1.7 and 2.6 times the measured."}, "notes": ["BoltzTraP2 interpolated the bands from 4242 irreducible k-points. The sums over the Fermi surface are at 300 K, without spin–orbit coupling. The plasma frequency is Drude's, unscreened. All electrons are taken to have one mean free path λ, which isn't calculated. Correlations that make electrons heavier are left out.", "These are the figures of the magnetic order that is given, and can change much with that order."], "caution": "The crystal's structure or ground state is in some doubt; see the notes after the results.", "values": {"plasma_frequency_eV": 2.05, "rms_fermi_velocity_1e5_m_per_s": 1.78, "resistivity_times_mean_free_path_1e-16_ohm_m2": 22.9, "lowest_plasma_frequency_eV": 1.85, "highest_plasma_frequency_eV": 2.18, "resistivity_times_mean_free_path_along_best_axis_1e-16_ohm_m2": 19.7, "resistivity_times_mean_free_path_along_worst_axis_1e-16_ohm_m2": 28.7}, "structure": {"cell": {"a": 10.303, "b": 5.997, "c": 5.111, "beta": 108.33}, "sites": [["Ti", "4i", 0.1271, 0, 0.7525], ["Ti", "4i", 0.3782, 0, 0.2693], ["Ti", "8j", 0.1292, 0.2414, 0.2543], ["C", "2a", 0, 0, 0], ["N", "4i", 0.2538, 0, 0.511]], "relaxed_in": "r²SCAN", "starting_structure": "a calculated one from the Alexandria database"}, "ground_state": {"method": "r²SCAN", "program": "dft", "energy_above_hull_meV_per_atom": 100, "magnetic_order": "antiferromagnetic", "kind_of_order_is_decided_in_this_method": false}, "notes_on_the_results": {"notes": ["The plasma frequency is 2.18 eV at 7° from the normal to the bc plane, 2.11 along b and 1.85 at 7° from c, with a root mean square of 2.05. On their own k-mesh, these sums have 0.70 states per eV and atom at the Fermi level.", "The resistivity times λ is 19.7 × 10⁻¹⁶ Ω m² at 5° from the normal to the bc plane, 22.1 along b and 28.7 at 5° from c, with a harmonic mean of 22.9.", "The remaining notes are on the crystal's structure and ground state.", "The magnetic order is undecided, since the lowest states are too close to rank with confidence. Only some starts reach its moments, and DFT often gives such a metal moments that the real one lacks, so this one's may not be real."]}, "run_times": {"this_property": ["r²SCAN single point with band energies, 18 runs (22 atoms, 375 k-points, spin-polarised): from 71 s (bands at 78 k-points) to 2.6 min (bands at 530 k-points) on 16 vCPUs (AMD EPYC), summing to 36 min.", "BoltzTraP2, band interpolation and Boltzmann transport, 4 runs (22 atoms): from 7 s (24 bands, 78 irreducible k-points) to 13 s (26 bands, 1,403 irreducible k-points) on 4 vCPUs (AMD EPYC), summing to 34 s.", "BoltzTraP2, band interpolation and Boltzmann transport (22 atoms, 26 bands, 4,242 irreducible k-points): 48 s on 32 vCPUs (AMD EPYC).", "Together these used 10 vCPU-hours."]}}